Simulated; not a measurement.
{"formula": "Sn3GeS6", "space_group": "P2_1/m", "property": "electric field gradients and quadrupole couplings", "method": {"name": "r²SCAN+rVV10", "program": "dft", "known_error": "In our tests on 74 crystals, 83 quadrupole couplings of various elements lay typically 10% from the measured ones, and within 25% four times in five, though small ones can be far off."}, "notes": ["The gradients are for atoms at rest. Vzz is the tensor's principal value of largest size. A coupling is the size of eQVzz/h, for the isotope's tabulated quadrupole moment Q (Stone, IAEA, INDC(NDS)-0833, 2021). A site's number counts its element's sites in the structure's order.", "Spin–orbit coupling is left out, which can move the gradients at and beside Sn. In our tests it moved some heavy elements' by next to nothing, and Bi's in Bi₂Se₃ by over half."], "caution": "Some of these results are doubtful; see the notes after them.", "values": {"sites": {"Sn1": {"Vzz_1e21_V_per_m2": -13.4, "asymmetry": 0.52}, "Sn2": {"Vzz_1e21_V_per_m2": 14.6, "asymmetry": 0.3}, "Sn3": {"Vzz_1e21_V_per_m2": 1.71, "asymmetry": 0.47}, "Ge": {"Vzz_1e21_V_per_m2": -8.27, "asymmetry": 0.64, "isotope": "73Ge", "quadrupole_coupling_size_MHz": 39.2, "highest_NQR_line_MHz": 6.31}, "S1": {"Vzz_1e21_V_per_m2": 4.05, "asymmetry": 0.83, "Vzz_axis": "along b", "isotope": "33S", "quadrupole_coupling_size_MHz": 6.8, "highest_NQR_line_MHz": 3.77}, "S2": {"Vzz_1e21_V_per_m2": -6.96, "asymmetry": 0.28, "Vzz_axis": "at 74° to its shortest bond (to Sn)", "isotope": "33S", "quadrupole_coupling_size_MHz": 11.7, "highest_NQR_line_MHz": 5.91}, "S3": {"Vzz_1e21_V_per_m2": -5.52, "asymmetry": 0.48, "Vzz_axis": "at 67° to its shortest bond (to Sn)", "isotope": "33S", "quadrupole_coupling_size_MHz": 9.27, "highest_NQR_line_MHz": 4.81}, "S4": {"Vzz_1e21_V_per_m2": -2.73, "asymmetry": 0.17, "Vzz_axis": "at 58° to its shortest bond (to Sn)", "isotope": "33S", "quadrupole_coupling_size_MHz": 4.58, "highest_NQR_line_MHz": 2.3}, "S5": {"Vzz_1e21_V_per_m2": -12.6, "asymmetry": 0.77, "Vzz_axis": "at 86° to its shortest bond (to Sn)", "isotope": "33S", "quadrupole_coupling_size_MHz": 21.2, "highest_NQR_line_MHz": 11.6}, "S6": {"Vzz_1e21_V_per_m2": 6.15, "asymmetry": 0.04, "Vzz_axis": "at 23° to its shortest bond (to Sn)", "isotope": "33S", "quadrupole_coupling_size_MHz": 10.3, "highest_NQR_line_MHz": 5.16}}}, "structure": {"cell": {"a": 11.381, "b": 3.652, "c": 11.898, "beta": 106.43}, "sites": [["Sn", "2e", 0.0461, 0.25, 0.3504], ["Sn", "2e", 0.4112, 0.25, 0.8752], ["Sn", "2e", 0.6516, 0.25, 0.5501], ["Ge", "2e", 0.8622, 0.25, 0.9872], ["S", "2e", 0.0314, 0.25, 0.89], ["S", "2e", 0.2641, 0.25, 0.3004], ["S", "2e", 0.4194, 0.25, 0.0909], ["S", "2e", 0.4442, 0.25, 0.6043], ["S", "2e", 0.7364, 0.25, 0.1943], ["S", "2e", 0.8514, 0.25, 0.4945]], "relaxed_in": "r²SCAN+rVV10", "starting_structure": "a calculated one from the Alexandria database"}, "ground_state": {"method": "r²SCAN+rVV10", "program": "dft", "energy_above_hull_meV_per_atom": 86, "magnetic_order": "none"}, "notes_on_the_results": {"notes": ["By Löwdin's projections, S2's p orbital along the axis of Vzz holds 1.65 electrons, and the two across it 1.47 each on average; S5's p orbital along the axis of Vzz holds 1.75 electrons, and the two across it 1.40 each on average; S6's p orbital along the axis of Vzz holds 1.43 electrons, and the two across it 1.58 each on average. These counts move charge from anions to cations, so they compare only between sites with like neighbours, and to about 0.03 electron. In our tests such counts followed large changes of a gradient, but not always those of about 10%.", "Where the asymmetry is near 1, Vzz's sign and axis say little.", "The remaining notes are on the crystal's structure and ground state.", "At its size, the gap in r²SCAN+rVV10 is typically 20 to 40% too narrow, by our tests, and can be under half the real one."]}, "run_times": {"this_property": ["r²SCAN+rVV10 single point with electric field gradients (20 atoms, 90 k-points): 11 s on 16 vCPUs (AMD EPYC).", "r²SCAN+rVV10 single point (20 atoms, 90 k-points): 17 s on 16 vCPUs (AMD EPYC).", "Together these used 7.5 vCPU-minutes."]}}